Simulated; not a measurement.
{"formula": "Sr2YHfAs4", "space_group": "P2/m", "property": "Bader charges", "method": {"name": "r²SCAN+rVV10, with Bader's analysis of the density", "program": "our DFT code", "known_error": "In our tests on over 100 crystals, our DFT code's and VASP's mean charges of an element differed by 0.01 e in the median, and by about 0.3 e at most, in perchlorates, where our DFT code's match a calculation with all the electrons."}, "notes": ["A Bader charge is not an oxidation state: in a salt it's usually smaller, and in an alloy it also counts how the atoms share the space.", "Our own script averages the atoms' charges, and gives any maximum of the density on a bond between two like atoms of a non-metal or metalloid to those atoms.", "Electrons between the atoms, as in an electride, count as an atom's unless the density has a maximum there.", "The values leave out spin–orbit coupling."], "values": {"mean_charges_e": {"Sr": 1.4, "Y": 1.79, "Hf": 1.88, "As": -1.62}, "mean_basin_volumes_Å3": {"Sr": 19.2, "Y": 15.5, "Hf": 14.9, "As": 34.5}}, "structure": {"cell": {"a": 7.135, "b": 4.098, "c": 7.458, "beta": 108.34}, "sites": [["Sr", "1a", 0, 0, 0], ["Sr", "1e", 0.5, 0.5, 0], ["Y", "1f", 0, 0.5, 0.5], ["Hf", "1g", 0.5, 0, 0.5], ["As", "2m", 0.2535, 0, 0.7186], ["As", "2n", 0.2748, 0.5, 0.287]], "relaxed_in": "r²SCAN+rVV10", "starting_structure": "a calculated one from the Alexandria database"}, "ground_state": {"method": "r²SCAN+rVV10", "program": "our DFT code", "energy_above_hull_meV_per_atom": 62, "magnetic_order": "none"}, "run_times": {"this_property": ["Our DFT code, r²SCAN+rVV10 single point with Bader charges (8 atoms, 420 k-points): 18 s on 16 vCPUs (AMD EPYC)."]}}